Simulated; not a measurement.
{"formula": "BaMn3(BO3)4", "space_group": "R32", "property": "orbital make-up of the electronic states", "method": {"name": "r²SCAN+U (U = 1.7 eV on Mn), with Löwdin's projections of the states", "program": "our DFT code", "known_error": "In our tests on eleven compounds of Cr to Ni, VASP's U, which acts on other orbitals than our DFT code's, gave the d states 1 to 9 points more of the valence edge, in one made the lowest empty state another band's, and moved the d states' centre up by up to 0.4 eV and the anion's p down by up to 0.6 in the five where those were compared, while another choice of orbitals often changes a share by 10 to 60% of itself."}, "notes": ["Our DFT code projects the states on free atoms' orbitals, made orthogonal by Löwdin's method, and our own script averages over energy, so counts and shares are approximate.", "A shell's centre is the mean energy of the middle 80% of its filled states, over all its element's atoms, and its marks are the means around their 10% and 90% points. Its count includes its share of the bonds, so a formally empty shell has one too.", "What a shell has below the lowest energy that is counted, as in the 2s bands of N, O and F, is left out, so its count can be short.", "Energies are from the Fermi level, and states are counted down to −12 eV, or −17 for Ba 5p. A shell may have gaps between its marks, so its centre is a mean and needn't be a level. Weight in a distant band can pull a mark far out, and the centre too.", "The U lowers the filled states of the shell that it acts on and raises the empty ones, so these figures depend on its size.", "Densities of states are of both spins, and are converged to about 5%, except beside narrow peaks and in dips. Those at the Fermi level are averaged over about 0.1 eV, so beside a steep edge they take in its tail.", "The rest of the states lies in shells that aren't named, such as most elements' outer s, or in no orbital, as between the atoms. Most metals' empty p shells aren't projected on, so their neighbours' counts and shares take in part of that weight.", "The empty d shell of Ba is projected on for the shares, and not for the counts.", "The d shell of Ba is wide enough to take in part of the neighbours' states, so its weight at the Fermi level can be too high.", "These states are calculated without spin–orbit coupling, which would split Ba 5p.", "The remaining notes are on the crystal's structure and ground state.", "r²SCAN+U can choose the wrong magnetic order, or give one to a crystal that really has none."], "caution": "The crystal's structure or ground state is in some doubt; see the notes after the results.", "values": {"filled_shells": {"Ba 5p": {"electrons_per_atom": 5.9, "centre_eV": -11.24, "lower_mark_eV": -11.4, "upper_mark_eV": -7.8}, "Mn 3d": {"electrons_per_atom": 4.8, "centre_eV": -4.66, "lower_mark_eV": -7.2, "upper_mark_eV": -1.8}, "B 2p": {"electrons_per_atom": 1.0, "centre_eV": -5.98, "lower_mark_eV": -7.7, "upper_mark_eV": -3.5}, "O 2p": {"electrons_per_atom": 5.0, "centre_eV": -4.46, "lower_mark_eV": -7.8, "upper_mark_eV": -2.0}}, "states_at_the_fermi_level_per_eV_per_atom": 0.14, "mean_states_per_eV_per_atom_in_ranges_from_the_fermi_level": {"−1.5 to 0 eV": 0.068, "−0.3 to 0 eV": 0.11, "0 to 0.3 eV": 0.23, "0 to 1.5 eV": 0.13}, "shares_at_the_fermi_level_percent": {"O 2p": 48, "Mn 3d": 44, "B 2p": 2, "the rest": 6}, "states_at_the_fermi_level_per_eV_per_atom_of_its_element": {"Ba 5d": 0.01, "Mn 3d": 0.4, "B 2p": 0.011, "O 2p": 0.11}}, "structure": {"cell": {"a": 9.583, "c": 7.875}, "sites": [["Ba", "3a", 0, 0, 0], ["Mn", "9d", 0.5516, 0, 0], ["B", "3b", 0, 0, 0.5], ["B", "9e", 0.4411, 0, 0.5], ["O", "9e", 0.5884, 0, 0.5], ["O", "9e", 0.8556, 0, 0.5], ["O", "18f", 0.0273, 0.2207, 0.207]], "relaxed_in": "r²SCAN+U (U = 1.7 eV on Mn)", "starting_structure": "a calculated one from the Alexandria database"}, "ground_state": {"method": "r²SCAN+U", "program": "our DFT code", "energy_above_hull_meV_per_atom": 94, "magnetic_order": "ferromagnetic"}, "notes_on_the_results": {"notes": ["Within 1.5 eV of the Fermi level the density of states, per eV and atom and averaged over about 0.1 eV, is highest (0.27) at +0.20 eV. It stays above half of that from −0.03 to +0.93 eV. Within 1.5 eV of the Fermi level it is lowest (0.000) at the upper end of that range.", "The remaining notes are on the crystal's structure and ground state.", "The electrons with a U may settle in several states, and this is the lowest that a search found in this cell.", "The crystal comes out as a metal with its U, which suits insulators: a U favours moments, and an order of charges or orbitals that would open a gap can be missed."]}, "run_times": {"this_property": ["Our DFT code, r²SCAN+U single point with density of states, 2 runs (20 atoms, 6×6×6 k-mesh, 12×12×12 k-mesh for the density of states, spin-polarised): 1.8 to 1.9 min each on 16 vCPUs (AMD EPYC).", "Of these, the runs added for the analysis of the shells (methods run: r²SCAN+U) used 30 vCPU-minutes.", "Of these, the runs added for the analysis of the Fermi level (methods run: r²SCAN+U) used 28 vCPU-minutes.", "A calculation may also rest on runs that weren't added for it."]}}